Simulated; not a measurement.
{"material": "Ni6Si2B", "space_group": "P-62m (189)", "method": "Plane-wave PAW DFT in our DFT code, on a perfect, fully ordered crystal, which may really be disordered, or stable only at another pressure or temperature. The main method, r²SCAN, relaxed it at 0 K within its space group, and searched its primitive cell for a lower electronic or magnetic state. Its Fermi surface is in r²SCAN, PBEsol, LAK (the meta-GGA of Lebeda, Aschebrock and Kümmel) and HSE06, all from that structure and any moments, with no further search. Spin–orbit coupling is left out unless it's named. The interpolated bands were cut into sheets at a row of energies, for a thermal mean at 295 K, and Chambers's formula was summed over the electrons' semiclassical orbits on them, without magnetic breakdown. Except in any section on phonons, the scattering isn't calculated. Every state is assumed to have either the same mean free path λ or the same relaxation time, whose size then cancels from the weak-field Hall coefficient.", "definitions": "The Hall tensor R is that of E = (R B) × J, and is negative for electrons. Its mean is a third of its trace. The Hall density is 1/|eR|, from that mean, and counts the carriers only for a single round pocket. ρλ is the resistivity times an equal path, and its mean is that of the mean conductivity. The Hall mobility is the size of the mean R over the mean resistivity, so in an anisotropic metal it mixes directions. It's left out where the anisotropy is extreme, or puts it above the mobility for every choice of axes. The ballistic conductance is per area of the named plane. x lies along a, y in the plane of a and b, and z at right angles to both.", "tests": "Our tests, as shares of a Hall tensor's largest component (or of 0.5e-10 m³/C, if that is more), for assumed scattering: in the main method, finer meshes and sheets moved about 4,000 metals' tensors at 0 K by a median 0.3%, about one in 100 by over 10%, and the worst by 56%. Our own sum over the triangles stands in for the orbits where the usual sheets failed, where ρλ differs over tenfold between directions, or where the tensors at 0 and 295 K lie very far apart. In PBEsol, VASP with BoltzTraP2 repeated 131 cells of up to 8 atoms within a median 2.5% for equal paths and 5% for equal times, though a tenth were over about 20% off, and the worst 73%. The finer settings moved the mean transverse magnetoresistance at 100 T nm by a median 0.3% of itself and up to 20%, where it's over 0.001%. HSE06's k-mesh is twice as coarse as the others', and neither it nor the phonons' meshes were tested.", "lab_check": "Our Hall coefficients missed their lab check, which was fixed beforehand for equal paths. In 15 nonmagnetic compounds at room temperature, two of them silicides and none an aluminide, the main method's differed from the measured ones by a median 59%, with one sign wrong, and 5 of 14 elements' signs were wrong too. For equal times the compounds' differed by 57%, with no sign wrong. With the phonons' own scattering they differed by 39%, with no sign wrong, in the 14 that gave a value. Most of the measurements are of films or were read off figures, and three doubtful ones were left out. Other studies of three of our worst misses, which we looked for only afterwards, differ from those used by up to tenfold and lie nearer to ours, so these figures may overstate our errors up to twofold.", "doubts": ["Some of these results are doubtful; see the notes after them."], "with_the_phonons'_scattering": "Its phonons weren't calculated, so its stability is unchecked too.", "Hall_coefficient_at_295_K_for_assumed_scattering_1e-10_m3_C": {"r²SCAN": {"equal_mean_free_paths": {"field along a": 2.16, "field along c": -2.15, "mean": 0.724}, "equal_relaxation_times": {"field along a": 1.55, "field along c": -1.79, "mean": 0.441}}, "PBEsol": {"equal_mean_free_paths": {"field along a": 2.13, "field along c": -2.09, "mean": 0.724}, "equal_relaxation_times": {"field along a": 1.52, "field along c": -1.82, "mean": 0.404}}, "LAK": {"equal_mean_free_paths": {"field along a": 2.2, "field along c": -2.25, "mean": 0.72}, "equal_relaxation_times": {"field along a": 1.59, "field along c": -1.82, "mean": 0.453}}, "HSE06": {"equal_mean_free_paths": {"field along a": 2.29, "field along c": -1.78, "mean": 0.934}, "equal_relaxation_times": {"field along a": 1.71, "field along c": -1.69, "mean": 0.577}}}, "its_mean_for_equal_paths": {"sign": "All 4 methods with a value have it positive, though they share that assumption.", "range_across_methods_1e-10_m3_C": 0.214, "as_percent_of_their_mean_size": 28.0}, "from_that_mean": {"r²SCAN": {"sign": "as of holes", "Hall_density_1e22_per_cm3": 8.62, "Hall_density_per_atom": 0.862, "Hall_mobility_for_each_nm_of_path_cm2_V_s": 0.633}, "PBEsol": {"sign": "as of holes", "Hall_density_1e22_per_cm3": 8.62, "Hall_density_per_atom": 0.861, "Hall_mobility_for_each_nm_of_path_cm2_V_s": 0.64}, "LAK": {"sign": "as of holes", "Hall_density_1e22_per_cm3": 8.67, "Hall_density_per_atom": 0.867, "Hall_mobility_for_each_nm_of_path_cm2_V_s": 0.622}, "HSE06": {"sign": "as of holes", "Hall_density_1e22_per_cm3": 6.68, "Hall_density_per_atom": 0.668, "Hall_mobility_for_each_nm_of_path_cm2_V_s": 0.819}}, "by_band_in_r²SCAN_for_equal_paths": {"about": "The bands near the Fermi level, upwards in energy, but for those with next to no part. Two that a screw axis sticks together on a face of the zone count as one.", "bands": [{"percent_of_the_conductivity": 39.7, "part_of_the_mean_Hall_coefficient_1e-10_m3_C": 1.71}, {"percent_of_the_conductivity": 45.1, "part_of_the_mean_Hall_coefficient_1e-10_m3_C": -0.069}, {"percent_of_the_conductivity": 15.3, "part_of_the_mean_Hall_coefficient_1e-10_m3_C": -0.919}]}, "magnetoresistance": {"about": "The rise of the resistivity in a field, in % and to no finer than 0.001, for equal paths. It depends only on the field times the path. A mean is over fields and currents along x, y and z. These values have no lab check.", "transverse_mean": {"r²SCAN": {"100 T nm": 1.1, "1000 T nm": 34.0}, "PBEsol": {"100 T nm": 1.1, "1000 T nm": 34.0}, "LAK": {"100 T nm": 1.0, "1000 T nm": 34.0}, "HSE06": {"100 T nm": 1.1, "1000 T nm": 36.0}}, "longitudinal_mean": {"r²SCAN": {"100 T nm": 0.44, "1000 T nm": 12.0}, "PBEsol": {"100 T nm": 0.45, "1000 T nm": 12.0}, "LAK": {"100 T nm": 0.44, "1000 T nm": 12.0}, "HSE06": {"100 T nm": 0.45, "1000 T nm": 12.0}}, "in_r²SCAN_at_100_T_nm": {"field along x": {"current along x": 0.65, "current along y": 1.5, "current along z": 0.33}, "field along y": {"current along x": 1.5, "current along y": 0.6, "current along z": 0.33}, "field along z": {"current along x": 1.3, "current along y": 1.3, "current along z": 0.067}}}, "Fermi_surface": {"r²SCAN": {"rho_lambda_1e-16_ohm_m2": {"along a": 15.4, "along c": 7.54, "mean": 11.4}, "mean_speed_1e5_m_s": 4.2, "ballistic_conductance_1e15_S_m2": {"(0001)": 0.861, "(10-10)": 0.528, "(11-20)": 0.545, "(10-11)": 0.792}}, "PBEsol": {"rho_lambda_1e-16_ohm_m2": {"along a": 15.2, "along c": 7.49, "mean": 11.3}, "mean_speed_1e5_m_s": 4.04, "ballistic_conductance_1e15_S_m2": {"(0001)": 0.868, "(10-10)": 0.535, "(11-20)": 0.551, "(10-11)": 0.799}}, "LAK": {"rho_lambda_1e-16_ohm_m2": {"along a": 15.7, "along c": 7.6, "mean": 11.6}, "mean_speed_1e5_m_s": 4.1, "ballistic_conductance_1e15_S_m2": {"(0001)": 0.853, "(10-10)": 0.52, "(11-20)": 0.537, "(10-11)": 0.785}}, "HSE06": {"rho_lambda_1e-16_ohm_m2": {"along a": 15.1, "along c": 7.66, "mean": 11.4}, "mean_speed_1e5_m_s": 6.1, "ballistic_conductance_1e15_S_m2": {"(0001)": 0.849, "(10-10)": 0.534, "(11-20)": 0.548, "(10-11)": 0.785}}}, "at_0_K": {"Hall_coefficient_1e-10_m3_C": {"r²SCAN": {"equal_mean_free_paths": {"field along a": 2.13, "field along c": -2.4, "mean": 0.62}, "equal_relaxation_times": {"field along a": 1.53, "field along c": -1.82, "mean": 0.415}}}, "largest_change_of_a_component_with_finer_meshes_and_sheets_in_r²SCAN": {"equal_mean_free_paths": {"1e-10_m3_C": 0.005, "percent_of_the_largest_component": 0.2}, "equal_relaxation_times": {"1e-10_m3_C": 0.009, "percent_of_the_largest_component": 0.5}}}, "copper_calculated_likewise": {"Hall_coefficient_at_295_K_1e-10_m3_C": {"with_the_phonons'_scattering": {"r²SCAN": -0.399, "PBEsol": -0.389, "RPBE": -0.477}, "equal_mean_free_paths": {"r²SCAN": -0.357, "PBEsol": -0.358, "LAK": -0.35, "HSE06": -0.375}, "equal_relaxation_times": {"r²SCAN": -0.452, "PBEsol": -0.453, "LAK": -0.444, "HSE06": -0.472}}, "transverse_magnetoresistance_at_100_T_nm_percent": {"r²SCAN": 0.027, "PBEsol": 0.027, "LAK": 0.027, "HSE06": 0.028}}, "structure_in_r²SCAN": {"conventional_cell": {"lengths_A": [6.0714, 6.0714, 2.8183], "angles_deg": [90.0, 90.0, 120.0]}, "primitive_vectors_A": [[6.0714, 0.0, 0.0], [-3.0357, 5.258, 0.0], [0.0, 0.0, 2.8183]], "fractional_sites": [["Ni", 0.245, 0.0, 0.0], ["Ni", 0.0, 0.245, 0.0], ["Ni", 0.755, 0.755, 0.0], ["Ni", 0.6106, 0.0, 0.5], ["Ni", 0.0, 0.6106, 0.5], ["Ni", 0.3894, 0.3894, 0.5], ["Si", 0.3333, 0.6667, 0.0], ["Si", 0.6667, 0.3333, 0.0], ["B", 0.0, 0.0, 0.5]]}, "notes_on_the_results": {"doubts": ["In HSE06 the program warned of a possible lower state, with a gap or unpaired spins, though true metals can get that warning too. None was searched for.", "In r²SCAN its ρλ differs 2-fold between directions, so a polycrystal's Hall coefficient can lie far from this mean."]}, "run_times": ["r²SCAN relaxation of the crystal, with a search for lower electronic states, in our DFT code (9 atoms): 72 s on 32 vCPUs (AMD EPYC).", "r²SCAN Fermi sheets at 295 K, with their orbits in a magnetic field, in our DFT code (9 atoms): 282 s on 16 vCPUs (Intel Xeon).", "r²SCAN Fermi sheets at 0 K, with their orbits in a magnetic field, in our DFT code, 2 runs (9 atoms): 27 to 108 s each on 16 vCPUs (AMD EPYC 9755, Intel Xeon).", "PBEsol Fermi sheets at 295 K, with their orbits in a magnetic field, in our DFT code (9 atoms): 151 s on 16 vCPUs (Intel Xeon).", "LAK Fermi sheets at 295 K, with their orbits in a magnetic field, in our DFT code (9 atoms): 98 s on 16 vCPUs (AMD EPYC).", "HSE06 Fermi sheets at 295 K, with their orbits in a magnetic field, in our DFT code (9 atoms): 355 s on 16 vCPUs (AMD EPYC 9755)."]}